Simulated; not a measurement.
{"formula": "EuAg2GeSe4", "space_group": "I222", "property": "Mössbauer parameters", "of": {"nucleus": "151Eu"}, "method": {"name": "r²SCAN+rVV10", "program": "dft", "known_error": "In our tests its isomer shifts missed 26 measured ones by 1.3 mm/s on average, of a range of 14."}, "notes": ["The parameters are for atoms at rest. Velocities are for the γ ray of 21.54 keV. The coupling is eQVzz, for the ground level's tabulated quadrupole moment Q of +903 mb (Stone, IAEA, INDC(NDS)-0833, 2021).", "The isomer shift is against EuF₃, from the density at the nucleus by a straight line that is fitted to the measured shifts of 26 sites. It spreads the shifts of Eu(II) about half as widely again as they are measured. For Eu(III) it has held only in oxides and a fluoride. Beside Cl and Br, r²SCAN left that ion partly divalent, and its shift 4 mm/s too low. We haven't compared this nucleus's calculated couplings with measured ones.", "Spin–orbit coupling is left out, which can move the gradients at and beside Eu. In our tests it moved some heavy elements' by next to nothing, and Bi's in Bi₂Se₃ by over half.", "The gradients are those of the magnetic state, whose order, uneven filling of the orbitals or slight distortion can give a site a gradient or an asymmetry that the structure's symmetry forbids.", "The line was fitted to shifts from −13.6 to +0.8 mm/s, so one outside that range may be further off.", "The remaining notes are on the crystal's structure and ground state.", "r²SCAN can make the volume of a compound of divalent Eu 5% too small.", "r²SCAN puts europium's filled 4f states too high, so the real gap may be much wider than r²SCAN's.", "r²SCAN+rVV10 can choose the wrong magnetic order, or give one to a crystal that really has none."], "values": {"sites": {"Eu": {"isomer_shift_mm_per_s": -13.7, "quadrupole_coupling_mm_per_s": -7.16, "Vzz_1e21_V_per_m2": -5.7, "asymmetry": 0.08, "Vzz_axis": "along c"}}}, "structure": {"cell": {"a": 7.131, "b": 7.131, "c": 7.742}, "sites": [["Ag", "4i", 0, 0, 0.3098], ["Eu", "2b", 0.5, 0, 0], ["Ge", "2d", 0, 0.5, 0], ["Se", "8k", 0.1927, 0.3048, 0.8288]], "relaxed_in": "r²SCAN+rVV10", "starting_structure": "a calculated one from the Alexandria database"}, "ground_state": {"method": "r²SCAN+rVV10", "program": "dft", "energy_above_hull_meV_per_atom": 6, "magnetic_order": "antiferromagnetic"}, "notes_on_the_results": {"notes": ["No hyperfine field is given, since in our tests at Eu and Gd its contact part was 3 to 8 times the whole measured field."]}, "run_times": {"this_property": ["r²SCAN+rVV10 single point with electric field gradients (16 atoms, 96 k-points, spin-polarised): 22 s on 16 vCPUs (AMD EPYC)."]}}